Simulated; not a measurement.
{"formula": "Sn2PO4", "space_group": "C2", "property": "Mössbauer parameters", "of": {"nucleus": "119Sn"}, "method": {"name": "r²SCAN+rVV10", "program": "dft", "known_error": "In our tests its isomer shifts missed 27 measured ones by 0.12 mm/s on average, and its splittings were typically a quarter off, and too large for tin(II)."}, "notes": ["The parameters are for atoms at rest. Velocities are for the γ ray of 23.87 keV. The splitting has the sign of eQVzz, for the excited level's tabulated quadrupole moment Q of −132 mb (Stone, IAEA, INDC(NDS)-0833, 2021).", "The isomer shift is against CaSnO₃ or SnO₂, from the density at the nucleus by a straight line that is fitted to the measured shifts of 27 sites. How well it ranks similar crystals hasn't been tested.", "Spin–orbit coupling is left out, which can move the gradients at and beside Sn. In our tests it moved some heavy elements' by next to nothing, and Bi's in Bi₂Se₃ by over half.", "Where the asymmetry is near 1, the signs and Vzz's axis say little."], "values": {"sites": {"Sn": {"isomer_shift_mm_per_s": 2.94, "quadrupole_splitting_mm_per_s": 2.27, "Vzz_1e21_V_per_m2": -24.2, "asymmetry": 0.92, "Vzz_axis": "along c"}}}, "structure": {"cell": {"a": 7.443, "b": 6.474, "c": 6.028, "beta": 120.15}, "sites": [["Sn", "4c", 0.0009, 0, 0.7544], ["P", "2a", 0, 0.5476, 0], ["O", "4c", 0.071, 0.6822, 0.2413], ["O", "4c", 0.182, 0.4063, 0.0437]], "relaxed_in": "r²SCAN+rVV10", "starting_structure": "a calculated one from the Alexandria database"}, "ground_state": {"method": "r²SCAN+rVV10", "program": "dft", "energy_above_hull_meV_per_atom": 98, "magnetic_order": "none"}, "notes_on_the_results": {"notes": ["By Löwdin's projections, Sn's valence shell holds 1.61 s and 1.62 p electrons, of which the p orbital along the axis of Vzz holds 0.80 electrons, and the two across it 0.41 each on average. These counts move charge from anions to cations, so they compare only between sites with like neighbours, and to about 0.03 electron. In our tests such counts followed large changes of a gradient, but not always those of about 10%. In a few test crystals an s electron was worth about +3.6 mm/s of shift, and a p electron −0.4."]}, "run_times": {"this_property": ["r²SCAN+rVV10 single point with electric field gradients, 2 runs (7 atoms): 20 s (1,536 k-points) and 30 s (3,042 k-points) on 16 vCPUs (AMD EPYC).", "r²SCAN+rVV10 single point (7 atoms, 704 k-points): 14 s on 16 vCPUs (AMD EPYC).", "Together these used 17 vCPU-minutes."]}}